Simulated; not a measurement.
{"formula": "Mg3Al11", "space_group": "Immm", "property": "orbital make-up of the electronic states", "method": {"name": "r²SCAN, with Löwdin's projections of the states", "program": "our DFT code", "known_error": "In our tests on 61 crystals, our DFT code and VASP agreed within 0.05 eV on a centre and 1 point on a share nine times in ten, but another choice of orbitals often changes a share by 10 to 60% of itself, and typically moves a centre by 0.1 eV, or by 0.3 for an early metal's d and 0.7 for a metal's p."}, "notes": ["Our DFT code projects the states on free atoms' orbitals, made orthogonal by Löwdin's method, and our own script averages over energy, so counts and shares are approximate.", "A shell's centre is the mean energy of the middle 80% of its filled states, over all its element's atoms, and its marks are the means around their 10% and 90% points. Its count includes its share of the bonds, so a formally empty shell has one too.", "Energies are from the Fermi level, and states are counted down to −17 eV. A shell may have gaps between its marks, so its centre is a mean and needn't be a level. Weight in a distant band can pull a mark far out, and the centre too.", "Densities of states are of both spins, and are converged to about 5%, except beside narrow peaks and in dips. Those at the Fermi level are averaged over about 0.1 eV, so beside a steep edge they take in its tail."], "caution": "Some of these results are doubtful; see the notes after them.", "structure": {"cell": {"a": 4.244, "b": 10.551, "c": 11.408}, "sites": [["Mg", "2a", 0, 0, 0], ["Mg", "4i", 0, 0, 0.2824], ["Al", "2d", 0.5, 0, 0.5], ["Al", "4h", 0, 0.1584, 0.5], ["Al", "8l", 0, 0.2854, 0.1534], ["Al", "8l", 0, 0.3744, 0.3722]], "relaxed_in": "r²SCAN", "starting_structure": "a calculated one from the Alexandria database"}, "values": {"filled_shells": {"Al 3p": {"electrons_per_atom": 2.3, "centre_eV": -3.82, "lower_mark_eV": -7.9, "upper_mark_eV": -0.8}}, "states_at_the_fermi_level_per_eV_per_atom": 0.39, "mean_states_per_eV_per_atom_in_ranges_from_the_fermi_level": {"−1.5 to 0 eV": 0.36, "−0.3 to 0 eV": 0.39, "0 to 0.3 eV": 0.4, "0 to 1.5 eV": 0.4}, "shares_at_the_fermi_level_percent": {"Al 3p": 60, "the rest": 40}, "states_at_the_fermi_level_per_eV_per_atom_of_its_element": {"Al 3p": 0.3}}, "ground_state": {"method": "r²SCAN", "program": "our DFT code", "energy_above_hull_meV_per_atom": 80, "magnetic_order": "none"}, "notes_on_the_results": {"notes": ["Within 1.5 eV of the Fermi level the density of states, per eV and atom and averaged over about 0.1 eV, is highest (0.45) at +1.35 eV. Within 1.5 eV of the Fermi level it is lowest (0.33) at −0.85 eV.", "The rest of the states lies in shells that aren't named, such as most elements' outer s, or in no orbital, as between the atoms. At the Fermi level it is so large that the named shells are a poor description. Most metals' empty p shells aren't projected on, so their neighbours' counts and shares take in part of that weight."]}, "run_times": {"this_property": ["Our DFT code, r²SCAN single point with density of states (14 atoms, 9×9×9 k-mesh, 17×17×17 k-mesh for the density of states): 37 s on 16 vCPUs (AMD EPYC)."]}}